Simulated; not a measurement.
{"material": "amorphous BeMgO₂ on GaN", "family": "amorphous insulators on GaN and silicon carbide", "design": {"channel": "GaN", "host": "Be", "guest": "Mg", "share": 0.5, "nitrogen": 0}, "what": "one cell of amorphous BeMgO₂", "formula": "Be35Mg35O70", "method": "Quenched from the melt with the learned potential PET-MAD, which also gave the vibrations, and relaxed with its cell in r²SCAN (our DFT code). The gap with vibrations is from one snapshot, so its difference from the gap at rest is noisy. A gap is at Γ. It passes over one filled level for every 20 anions, and up to as many empty ones that are spread over fewer than ten atoms. The optical permittivity is from r²SCAN in VASP.", "check_against_measurements": {"summary": "Barriers for holes were compared with 18 photoemission values from three groups, mostly of simple oxides on GaN. A change of insulator within one group's values was 0.63 eV off, against 1.03 eV for predicting no change, but among the metal oxides alone it was hardly better than predicting no change. Barriers for electrons failed the same check (1.6 eV off, no better than no change), and oxynitrides, the interface's own dipole and the other properties are unchecked.", "properties": {"barrier for holes": {"bar": "missed, with an error in a change of 0.63 eV, where 0.5 was allowed and predicting no change gives 1.03", "least_change_taken_as_resolved": "0.65 eV"}}, "failed": {"barrier for electrons": "an error in a change of 1.63 eV, against a bar of 0.50 and 1.60 for predicting no change"}}, "known_limit": "Against 12 measured cases on GaN and SiC, ten of this method's conduction edges were within about 0.8 eV, as often high as low. MgO's was about 3 eV too low, and that of an oxide of Al and Ti 1.5 eV too high. So a change in the barrier for electrons between insulators was no better than predicting none.", "caveats": ["By our own rule, a cell is partly crystallised if its cations' strongest Bragg peak is over half a perfect crystal's. Glassy ones have 0.15 to 0.4 of it, and some lie between.", "The hybrid's gaps of these glasses can miss those of real films by about 2 eV either way. Silica's is 9.9 eV against a measured 8.9 (Afanas'ev and Stesmans, 2000), and MgO's barriers on GaN are 2.3 eV for holes and 0.1 for electrons, against a measured 1.2 and 2.8 (Supardan and colleagues, 2019)."], "quench_ps": 14.7, "partly_crystallised": false, "density_g_cm3": 2.698, "optical_permittivity_zz": 2.749, "gap_ev": {"r2scan": 4.384, "hse06": 5.415, "dielectric_dependent_pbe0": 7.254, "dielectric_dependent_pbe0_with_vibrations": 6.731}, "cations": {"Be": {"anions_around": 3.543, "median_bond_angstrom": 1.607}, "Mg": {"anions_around": 4.657, "median_bond_angstrom": 2.022}}, "largest_force_left_ev_angstrom": 0.04, "structure_from_learned_potential": {"lattice_angstrom": [[11.218, 0.0, 0.0], [0.0, 11.218, 0.0], [0.0, 0.0, 11.218]], "sites_fractional": [["O", 0.7222, 0.3712, 0.3544], ["Be", 0.8363, 0.8205, 0.4048], ["O", 0.7224, 0.9083, 0.3844], ["O", 0.7122, 0.9822, 0.1028], ["O", 0.5224, 0.2805, 0.5441], ["Be", 0.4799, 0.5912, 0.3343], ["Mg", 0.6993, 0.0919, 0.7457], ["Be", 0.3456, 0.3841, 0.9272], ["Be", 0.2359, 0.3721, 0.5732], ["O", 0.6658, 0.7044, 0.7234], ["Mg", 0.4871, 0.4614, 0.5287], ["Mg", 0.5625, 0.3382, 0.2827], ["O", 0.4006, 0.1188, 0.7763], ["Be", 0.0552, 0.7665, 0.4304], ["Mg", 0.5883, 0.0545, 0.2702], ["O", 0.5289, 0.8606, 0.5365], ["O", 0.0977, 0.4141, 0.1896], ["O", 0.9007, 0.5703, 0.2747], ["Be", 0.3344, 0.4329, 0.2934], ["O", 0.0955, 0.6578, 0.4977], ["Mg", 0.05, 0.7643, 0.1419], ["Be", 0.2019, 0.5163, 0.1866], ["Be", 0.1412, 0.7018, 0.8014], ["Mg", 0.0363, 0.0403, 0.0827], ["O", 0.5678, 0.0691, 0.4451], ["O", 0.2714, 0.9523, 0.9214], ["Mg", 0.9943, 0.5286, 0.1102], ["O", 0.6217, 0.4689, 0.6427], ["O", 0.9618, 0.1463, 0.581], ["Be", 0.6872, 0.369, 0.0387], ["Mg", 0.4394, 0.2734, 0.7146], ["Mg", 0.8693, 0.3693, 0.8432], ["O", 0.7397, 0.0207, 0.5885], ["O", 0.1089, 0.7991, 0.308], ["O", 0.9631, 0.8694, 0.4662], ["Be", 0.8091, 0.2764, 0.2823], ["O", 0.473, 0.3829, 0.8659], ["O", 0.8693, 0.4978, 0.5112], ["Mg", 0.2319, 0.2999, 0.1349], ["O", 0.2798, 0.3045, 0.3142], ["O", 0.3439, 0.4351, 0.6306], ["Mg", 0.7098, 0.6072, 0.5765], ["O", 0.2632, 0.075, 0.2454], ["Be", 0.4858, 0.7494, 0.9391], ["Mg", 0.0916, 0.9386, 0.8443], ["O", 0.3104, 0.8245, 0.1288], ["Be", 0.1623, 0.5548, 0.431], ["Mg", 0.4699, 0.9901, 0.8624], ["O", 0.8976, 0.0969, 0.9917], ["Be", 0.8475, 0.6906, 0.2053], ["Be", 0.4787, 0.1638, 0.4908], ["O", 0.5429, 0.8161, 0.0488], ["O", 0.182, 0.5945, 0.7107], ["O", 0.9216, 0.2812, 0.3832], ["O", 0.4768, 0.1915, 0.2349], ["O", 0.5402, 0.646, 0.4441], ["Mg", 0.412, 0.9476, 0.4209], ["O", 0.0838, 0.8854, 0.0236], ["Be", 0.6411, 0.9515, 0.5026], ["O", 0.6347, 0.2415, 0.9972], ["Mg", 0.985, 0.2987, 0.0885], ["O", 0.8579, 0.1984, 0.7799], ["Be", 0.9144, 0.7008, 0.9357], ["O", 0.2397, 0.7274, 0.9209], ["Be", 0.4534, 0.7976, 0.1659], ["Be", 0.8229, 0.3715, 0.4622], ["Mg", 0.7227, 0.1506, 0.4629], ["Mg", 0.2633, 0.1269, 0.8793], ["O", 0.7105, 0.4223, 0.9041], ["O", 0.2413, 0.5576, 0.3228], ["Be", 0.444, 0.7364, 0.5014], ["O", 0.6071, 0.4329, 0.1356], ["O", 0.4875, 0.0372, 0.032], ["Mg", 0.0256, 0.5159, 0.6034], ["Be", 0.344, 0.1763, 0.3055], ["Be", 0.2295, 0.1692, 0.4889], ["O", 0.1826, 0.8295, 0.7365], ["O", 0.1168, 0.1604, 0.4047], ["Be", 0.6423, 0.3253, 0.6301], ["Mg", 0.7578, 0.157, 0.0835], ["O", 0.154, 0.6216, 0.1072], ["Mg", 0.2299, 0.744, 0.5912], ["O", 0.0969, 0.186, 0.1476], ["Mg", 0.6343, 0.7584, 0.3366], ["O", 0.8184, 0.3226, 0.1425], ["Mg", 0.5163, 0.7806, 0.6892], ["Mg", 0.4746, 0.2088, 0.0517], ["Be", 0.226, 0.8466, 0.0135], ["Be", 0.8672, 0.5885, 0.4073], ["Be", 0.9435, 0.1052, 0.8508], ["O", 0.536, 0.6232, 0.9502], ["O", 0.4546, 0.6681, 0.2247], ["O", 0.7895, 0.6968, 0.4459], ["O", 0.3298, 0.4542, 0.1505], ["Mg", 0.0759, 0.2291, 0.7015], ["O", 0.7924, 0.7703, 0.9124], ["O", 0.7485, 0.1434, 0.2797], ["O", 0.6582, 0.9401, 0.8305], ["O", 0.7696, 0.2851, 0.5684], ["O", 0.7076, 0.6682, 0.2008], ["O", 0.0906, 0.1233, 0.8402], ["Be", 0.1254, 0.1051, 0.2678], ["Be", 0.7099, 0.8043, 0.8062], ["O", 0.9789, 0.4205, 0.9692], ["Be", 0.8628, 0.2206, 0.6449], ["Mg", 0.8196, 0.9795, 0.2473], ["Mg", 0.1022, 0.3356, 0.3452], ["Be", 0.2927, 0.8334, 0.8368], ["Mg", 0.9091, 0.9736, 0.6126], ["O", 0.0069, 0.3909, 0.725], ["O", 0.2182, 0.2412, 0.6049], ["Mg", 0.6812, 0.7002, 0.0348], ["O", 0.4585, 0.4578, 0.3535], ["Mg", 0.7463, 0.4926, 0.2263], ["O", 0.0016, 0.0151, 0.2561], ["O", 0.9101, 0.6755, 0.0729], ["O", 0.1399, 0.4339, 0.4923], ["O", 0.016, 0.6609, 0.8538], ["Mg", 0.272, 0.7337, 0.2822], ["O", 0.3919, 0.6676, 0.627], ["O", 0.3259, 0.793, 0.444], ["O", 0.3162, 0.2577, 0.988], ["Mg", 0.09, 0.4874, 0.8489], ["O", 0.9227, 0.9691, 0.7925], ["Be", 0.9918, 0.1832, 0.4529], ["Be", 0.5864, 0.9467, 0.0598], ["Be", 0.6085, 0.312, 0.8729], ["O", 0.3533, 0.1201, 0.4507], ["Be", 0.3121, 0.561, 0.6763], ["O", 0.6206, 0.2485, 0.7488], ["Mg", 0.5933, 0.5251, 0.8137], ["Mg", 0.4732, 0.538, 0.0957], ["O", 0.4891, 0.9074, 0.2579], ["O", 0.2523, 0.4872, 0.9252], ["O", 0.4345, 0.8198, 0.8315], ["O", 0.8905, 0.8169, 0.2596], ["Be", 0.2263, 0.6079, 0.9881], ["Mg", 0.3613, 0.9882, 0.143], ["Be", 0.0056, 0.8938, 0.3173], ["Mg", 0.8102, 0.9455, 0.939]]}, "structure_after_r2scan": {"lattice_angstrom": [[11.253, 0.091, 0.125], [0.091, 11.295, -0.119], [0.125, -0.119, 11.073]], "sites_fractional": [["O", 0.7227, 0.3777, 0.3598], ["Be", 0.8377, 0.8208, 0.4052], ["O", 0.7244, 0.9083, 0.3872], ["O", 0.707, 0.9857, 0.1087], ["O", 0.5332, 0.2761, 0.5343], ["Be", 0.4802, 0.5897, 0.3275], ["Mg", 0.693, 0.0958, 0.7552], ["Be", 0.3417, 0.3844, 0.9378], ["Be", 0.2367, 0.3717, 0.576], ["O", 0.673, 0.7084, 0.7227], ["Mg", 0.4889, 0.4674, 0.527], ["Mg", 0.5652, 0.3371, 0.2856], ["O", 0.4032, 0.1176, 0.7704], ["Be", 0.0563, 0.7684, 0.4317], ["Mg", 0.5875, 0.0497, 0.2664], ["O", 0.5318, 0.8539, 0.5345], ["O", 0.0996, 0.4147, 0.189], ["O", 0.9017, 0.5711, 0.2732], ["Be", 0.3349, 0.4312, 0.2905], ["O", 0.0936, 0.6587, 0.4964], ["Mg", 0.0502, 0.767, 0.1414], ["Be", 0.2041, 0.5132, 0.1829], ["Be", 0.1427, 0.6999, 0.7989], ["Mg", 0.0345, 0.0421, 0.0827], ["O", 0.5614, 0.0613, 0.4453], ["O", 0.2713, 0.9513, 0.9166], ["Mg", 0.9987, 0.532, 0.1126], ["O", 0.6202, 0.4717, 0.6433], ["O", 0.9591, 0.1451, 0.5781], ["Be", 0.6903, 0.3661, 0.044], ["Mg", 0.4397, 0.275, 0.7176], ["Mg", 0.87, 0.3692, 0.846], ["O", 0.7324, 0.0287, 0.5925], ["O", 0.1113, 0.8017, 0.3087], ["O", 0.9613, 0.8706, 0.4681], ["Be", 0.8078, 0.2783, 0.2867], ["O", 0.4734, 0.3841, 0.8802], ["O", 0.8712, 0.5016, 0.5138], ["Mg", 0.2298, 0.2912, 0.1373], ["O", 0.2796, 0.3061, 0.3143], ["O", 0.3483, 0.4277, 0.6336], ["Mg", 0.7204, 0.6042, 0.5818], ["O", 0.2632, 0.0855, 0.2339], ["Be", 0.4866, 0.75, 0.9386], ["Mg", 0.0919, 0.9378, 0.84], ["O", 0.3107, 0.8245, 0.1244], ["Be", 0.1627, 0.5539, 0.4303], ["Mg", 0.464, 0.9869, 0.8585], ["O", 0.8951, 0.0934, 0.9937], ["Be", 0.8487, 0.6919, 0.2047], ["Be", 0.4747, 0.1617, 0.4878], ["O", 0.5453, 0.8181, 0.0464], ["O", 0.1838, 0.5918, 0.7061], ["O", 0.923, 0.2859, 0.3818], ["O", 0.4798, 0.1921, 0.236], ["O", 0.5418, 0.6424, 0.4374], ["Mg", 0.4145, 0.9441, 0.4261], ["O", 0.0834, 0.8863, 0.0223], ["Be", 0.6408, 0.9535, 0.5039], ["O", 0.6356, 0.2397, 0.9988], ["Mg", 0.9836, 0.304, 0.0925], ["O", 0.8569, 0.198, 0.7826], ["Be", 0.915, 0.7013, 0.9341], ["O", 0.2391, 0.7262, 0.9175], ["Be", 0.4553, 0.7967, 0.1652], ["Be", 0.8253, 0.3746, 0.4651], ["Mg", 0.7003, 0.1625, 0.4718], ["Mg", 0.2611, 0.1256, 0.8735], ["O", 0.7105, 0.4203, 0.9079], ["O", 0.2419, 0.5558, 0.3198], ["Be", 0.4449, 0.7324, 0.497], ["O", 0.6091, 0.4347, 0.14], ["O", 0.4867, 0.0371, 0.0278], ["Mg", 0.026, 0.5191, 0.6068], ["Be", 0.3454, 0.1785, 0.3031], ["Be", 0.2272, 0.171, 0.4878], ["O", 0.1856, 0.8258, 0.7335], ["O", 0.1166, 0.1636, 0.4041], ["Be", 0.6445, 0.3305, 0.6316], ["Mg", 0.7566, 0.1574, 0.0884], ["O", 0.1567, 0.622, 0.1082], ["Mg", 0.2324, 0.7362, 0.5881], ["O", 0.0893, 0.1878, 0.1499], ["Mg", 0.6379, 0.7589, 0.3461], ["O", 0.8147, 0.3211, 0.1432], ["Mg", 0.5197, 0.7696, 0.6852], ["Mg", 0.4729, 0.2076, 0.0504], ["Be", 0.2258, 0.8478, 0.0113], ["Be", 0.871, 0.5906, 0.4086], ["Be", 0.9416, 0.1029, 0.851], ["O", 0.5362, 0.6239, 0.9492], ["O", 0.4511, 0.6653, 0.2181], ["O", 0.7913, 0.6986, 0.4479], ["O", 0.3318, 0.4473, 0.1428], ["Mg", 0.0703, 0.2283, 0.7006], ["O", 0.7934, 0.7714, 0.9143], ["O", 0.7454, 0.1478, 0.2869], ["O", 0.659, 0.9426, 0.8399], ["O", 0.7724, 0.2907, 0.5721], ["O", 0.7096, 0.6706, 0.2023], ["O", 0.0881, 0.1214, 0.8385], ["Be", 0.1252, 0.1084, 0.2664], ["Be", 0.7117, 0.8075, 0.8085], ["O", 0.9774, 0.4226, 0.9718], ["Be", 0.8589, 0.2175, 0.6454], ["Mg", 0.8197, 0.9817, 0.2523], ["Mg", 0.1013, 0.3377, 0.3473], ["Be", 0.2937, 0.8294, 0.8329], ["Mg", 0.9023, 0.9768, 0.6111], ["O", 0.0053, 0.3921, 0.7249], ["O", 0.2154, 0.2425, 0.6067], ["Mg", 0.6801, 0.6997, 0.0356], ["O", 0.4561, 0.4582, 0.3512], ["Mg", 0.7459, 0.4955, 0.2295], ["O", 0.0013, 0.0163, 0.2595], ["O", 0.9143, 0.6767, 0.0717], ["O", 0.1438, 0.4361, 0.4947], ["O", 0.0161, 0.6607, 0.848], ["Mg", 0.2729, 0.73, 0.2774], ["O", 0.3953, 0.6581, 0.6231], ["O", 0.3279, 0.7893, 0.4431], ["O", 0.3127, 0.2542, 0.985], ["Mg", 0.0885, 0.4874, 0.8488], ["O", 0.923, 0.9683, 0.7907], ["Be", 0.9884, 0.1834, 0.4487], ["Be", 0.5889, 0.9484, 0.0488], ["Be", 0.6082, 0.3139, 0.8786], ["O", 0.3506, 0.1208, 0.4469], ["Be", 0.3142, 0.5556, 0.6768], ["O", 0.6179, 0.2545, 0.7491], ["Mg", 0.5919, 0.5189, 0.818], ["Mg", 0.4749, 0.5319, 0.0896], ["O", 0.4847, 0.9061, 0.2588], ["O", 0.2495, 0.487, 0.9209], ["O", 0.436, 0.8161, 0.8289], ["O", 0.8932, 0.8179, 0.2591], ["Be", 0.2271, 0.6089, 0.9853], ["Mg", 0.3624, 0.9853, 0.1407], ["Be", 0.0068, 0.896, 0.32], ["Mg", 0.8127, 0.9448, 0.9409]]}, "run_times": ["r²SCAN and HSE06 on the channel's crystal in our DFT code (4 atoms): 11 s on 16 vCPUs (Intel Xeon).", "melt, quench and vibrations of the glass with PET-MAD, 6 runs (140 atoms): 1,438 to 3,359 s each on 4 vCPUs (AMD EPYC, Intel Xeon).", "r²SCAN relaxation of the glass in our DFT code, 6 runs (140 atoms): 114 to 483 s each on 16 vCPUs (AMD EPYC, Intel Xeon).", "levels of the glass in our DFT code, once with HSE06 and twice with dielectric-dependent PBE0, 6 runs (140 atoms): 265 to 585 s each on 16 vCPUs (AMD EPYC, Intel Xeon).", "melt and quench of the insulator on the channel with PET-MAD, 10 runs (325 atoms): 763 to 2,789 s each on 16 vCPUs (AMD EPYC, Intel Xeon).", "r²SCAN relaxation of the stack in our DFT code, 10 runs (415 atoms): 359 to 838 s each on 16 vCPUs (AMD EPYC, Intel Xeon)."]}